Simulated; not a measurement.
{"formula": "LaAs2", "space_group": "P2_1/c", "property": "quasiparticle band gap", "method": {"name": "G₀W₀ from HSE06, without phonons or spin–orbit coupling, but for the values that name the coupling", "program": "dft", "known_error": "In our tests on six crystals whose gaps in r²SCAN are too narrow to start from, G₀W₀ from HSE06 without spin–orbit coupling was 0.1 to 0.5 eV wider than the measured gap."}, "notes": ["For the gap with spin–orbit coupling, each band edge is moved as the coupling moves it in r²SCAN.", "The DFT code gives the quasiparticle levels, and our own scripts extrapolate them in plane waves and k-points and interpolate them onto a denser mesh of k-points.", "Coordinates of k are in the reciprocal axes of the conventional cell."], "structure": {"cell": {"a": 4.24, "b": 6.935, "c": 10.683, "beta": 106.6}, "sites": [["La", "4e", 0.0877, 0.1847, 0.361], ["As", "4e", 0.284, 0.6228, 0.4506], ["As", "4e", 0.4649, 0.15, 0.6704]], "relaxed_in": "r²SCAN+rVV10", "starting_structure": "a calculated one from the Materials Project"}, "values": {"band_gap_eV": 0.53, "gap_type": "indirect", "valence_top_at": "zone-boundary point k = (0.5, 0, 0)", "conduction_bottom_at": "zone-boundary point k = (0, 0.5, 0.5)", "least_direct_gap_eV": 1.39, "least_direct_gap_at": "near k = (0.45, 0, −0.81)", "numerical_error_eV": 0.07, "quasiparticle_weight_at_valence_top": 0.77, "quasiparticle_weight_at_conduction_bottom": 0.78, "gap_between_the_same_states_in_HSE06_eV": 0.43, "gap_between_the_same_states_with_bare_exchange_eV": 4.3, "band_gap_with_spin_orbit_eV": 0.51, "least_direct_gap_with_spin_orbit_eV": 1.36}, "ground_state": {"method": "r²SCAN+rVV10", "program": "dft", "energy_above_hull_meV_per_atom": 0, "band_gap_eV": 0.29, "magnetic_order": "none"}, "notes_on_the_results": {"notes": ["On 20 k-points, with the screening and the empty bands cut off at 100 eV, G₀W₀'s gap is an unconverged 0.43 eV. Extrapolating the mesh, from 8 and 20 points, changes that by +0.05 eV. Extrapolating the basis, by runs with harder PAW files and cutoffs of up to 260 eV on a coarser mesh, and by a remainder that is fitted to higher cutoffs in small cells, changes it by +0.05 eV. The numerical error is about ±0.07 eV, mostly from the basis."]}, "run_times": {"this_property": ["G₀W₀@HSE06 quasiparticle energies with their ground state, 2 runs (12 atoms, 766 bands, 100 eV screening cutoff): 31 s (2 k-points) and 1.8 min (8 k-points) on 4 vCPUs (AMD EPYC).", "G₀W₀@HSE06 quasiparticle energies with their ground state, 4 runs (12 atoms): from 29 s (2 k-points, 817 bands, 105 eV screening cutoff) to 92 s (2 k-points, 2,948 bands, 260 eV screening cutoff) on 16 vCPUs (AMD EPYC), summing to 3.8 min.", "r²SCAN+rVV10 single point with band energies, 2 runs (12 atoms, 72 k-points): 15 s (bands at 1 k-point) and 17 s (bands at 9 k-points) on 4 vCPUs (AMD EPYC).", "r²SCAN single point, 2 runs (12 atoms): 11 s (36 k-points) and 24 s (126 k-points) on 4 vCPUs (AMD EPYC).", "r²SCAN single point with band energies, 2 runs (12 atoms, 72 k-points): 12 s (bands at 47 k-points) and 20 s (bands at 157 k-points) on 16 vCPUs (AMD EPYC).", "r²SCAN single point with band energies (12 atoms, 72 k-points, bands at 10 k-points): 15 s on 4 vCPUs (AMD EPYC).", "r²SCAN+SOC single point with band energies (12 atoms, 48 k-points, with a search for the band edges over many further k-points): 29 s on 16 vCPUs (AMD EPYC).", "r²SCAN single point with band energies (12 atoms, 72 k-points, bands at 1 k-point): 14 s on 4 vCPUs (AMD EPYC).", "Together these used 92 vCPU-minutes."]}}